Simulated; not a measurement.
{"formula": "CsYCuBr6", "space_group": "P1", "property": "refractive index and optical absorption", "method": {"name": "r²SCAN+rVV10 by independent particles, moved to HSE06's gap, without excitons, local fields, phonons or spin–orbit coupling", "program": "dft", "known_error": "We have no test on magnets, and in our tests on 54 other crystals with direct gaps over 1.2 eV, it missed the refractive index measured below the gap by 3% on average."}, "notes": ["The onsets share the error of HSE06's gap. In our tests on 44 magnetic insulators of 3d metals, HSE06 missed the measured gap, mostly an edge of absorption, by 0.7 eV on average, and was usually too wide.", "The remaining notes are on the crystal's structure and ground state.", "Without a U, the gap in r²SCAN+rVV10 of a compound with moments on an open d shell can be several times too narrow.", "r²SCAN+rVV10 can choose the wrong magnetic order, or give one to a crystal that really has none."], "caution": "Some of these results are doubtful; see the notes after them.", "structure": {"cell": {"a": 6.667, "b": 6.612, "c": 7.084, "alpha": 93.57, "beta": 101.37, "gamma": 103.04}, "sites": [["Cs", "1a", 0, 0, 0], ["Y", "1a", 0.4626, 0.5637, 0.5373], ["Cu", "1a", 0.8654, 0.2859, 0.4264], ["Br", "1a", 0.0832, 0.5625, 0.2798], ["Br", "1a", 0.1886, 0.1837, 0.5779], ["Br", "1a", 0.4204, 0.7878, 0.8496], ["Br", "1a", 0.5522, 0.3438, 0.2133], ["Br", "1a", 0.6843, 0.9052, 0.3927], ["Br", "1a", 0.8035, 0.4414, 0.745]], "relaxed_in": "r²SCAN+rVV10", "starting_structure": "a calculated one from the Alexandria database"}, "values": {"refractive_index_at_long_wavelengths": 1.93, "electronic_permittivity": 3.72, "refractive_index_at_589_nm": 2.33, "refractive_index_at_589_nm_by_polarisation": {"at 16° from c": 2.11, "at 52° from a": 2.33, "at 30° from b": 2.53}, "birefringence_at_long_wavelengths": 0.16, "birefringence_at_589_nm": 0.419, "abbe_number": null, "onset_of_direct_absorption_at_1_per_μm_eV": 2.09, "onset_above_band_gap_eV": 0.16, "onset_of_direct_absorption_at_10_per_μm_eV": 2.47, "direct_absorption_at_589_nm_per_μm": 2.1, "efficiency_of_an_ideal_solar_cell_0.5_μm_thick_by_direct_absorption_percent": 18.9}, "ground_state": {"method": "r²SCAN+rVV10", "program": "dft", "energy_above_hull_meV_per_atom": 57, "magnetic_order": "ferromagnetic", "kind_of_order_is_decided_in_this_method": false}, "notes_on_the_results": {"notes": ["Every transition is moved up by 1.23 eV, which makes the least direct gap 2.08 eV, as in HSE06. The band gap in HSE06 is 1.93 eV, and without a phonon or the flip of a spin nothing is absorbed between the two.", "The transition across r²SCAN+rVV10's least direct gap, at Γ, is weak: its Kane energy 2|p|²/m is 0.01 eV, as a mean over polarisations. No transition at that point up to 3.0 eV higher has a mean Kane energy of 1 eV.", "The polarisations' onsets lie close together: their spread, from where one reaches 1 per μm to where all do, is 0.05 eV.", "Up to 9 eV, the mean ε₂, smoothed by 0.1 eV, has peaks of 2.1 at 2.6 eV, 1.1 at 4.9 eV and 2.9 at 6.5 eV.", "Light of 589 nm lies above the direct gap, so the index there is the real part of a complex one, which we haven't tested and which can change fast with the wavelength. The mean index rises by 0.0662 from 656 to 486 nm, for an Abbe number of 20.2, which doesn't count, since the crystal absorbs at or near those wavelengths.", "Sunlight (AM1.5G) offers 16.2 mA/cm² above the band gap of 1.93 eV, of which a film 500 nm thick on a mirror, with no reflection at its front, absorbs 12.6 by direct transitions. With only the radiative loss of a perfect absorber with that gap, a film's efficiency would be 18.9%. That is as uncertain as the absorption near the edge.", "The shift exceeds the gap that it corrects, so the strength of the absorption near the edge is uncertain. Where that absorption is strong, the index is uncertain too, even at long wavelengths. In a magnet one shift for all transitions is crude, and those within an ion's own shell, which colour many such crystals, are missing.", "The remaining notes are on the crystal's structure and ground state.", "The crystal's relaxation moved far from the starting structure.", "The magnetic order is undecided, since the lowest states are too close to rank with confidence."]}, "run_times": {"this_property": ["HSE06 single point with band energies (9 atoms, 36 k-points, bands at 8 k-points, spin-polarised): 81 s on 16 vCPUs (Intel Xeon).", "r²SCAN+rVV10 single point with independent-particle optics (9 atoms, 144 k-points, 72-point k-mesh for the optics, 98 bands, k·p interpolation between the k-points, spin-polarised): 89 s on 16 vCPUs (Intel Xeon).", "r²SCAN+rVV10 single point with independent-particle optics (9 atoms, 144 k-points, 1 k-point for the optics, 21 empty bands, spin-polarised): 1.8 min on 16 vCPUs (Intel Xeon).", "Together these used 73 vCPU-minutes."]}}